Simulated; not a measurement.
{"formula": "LuAlO3", "space_group": "I4/mcm", "property": "effective masses", "method": {"name": "r²SCAN without spin–orbit coupling or phonons, as the bare bands' conductivity masses, averaged over each edge's carriers at 300 K", "program": "The DFT code and BoltzTraP2 26.3.1", "known_error": "We have no test on bands as narrow as its holes', whose masses depend strongly on the functional, and whose real carriers often hop as small polarons, while in our tests the electrons' masses of 12 semiconductors were 8% off HSE06's."}, "notes": ["A carrier's mass is the harmonic mean over directions.", "The distance to the next band is the least at one k-point, among the states within 0.1 eV of the edge.", "r²SCAN puts lutetium's filled 4f level too high, so it may form the valence top here or mix into it, where a real crystal's doesn't.", "The remaining notes are on the crystal's structure and ground state.", "The gap in r²SCAN is typically 20 to 30% too narrow, by our tests."], "caution": "The crystal's structure or ground state is in some doubt; see the notes after the results.", "values": {"electron_mass_mₑ": 0.7, "electron_masses_by_direction_mₑ": {"in the ab plane": 0.59, "along c": 1.1}, "electron_density_of_states_mass_mₑ": 0.73, "effective_density_of_conduction_states_at_300_K_per_cm3": 1.6e+19, "conduction_bottom_at": "Γ", "distance_to_the_next_conduction_band_eV": 0.98, "hole_mass_mₑ": 3.1, "hole_masses_by_direction_mₑ": {"in the ab plane": 3.2, "along c": 3.0}, "hole_density_of_states_mass_mₑ": 12, "effective_density_of_valence_states_at_300_K_per_cm3": 9.8e+20, "valence_top_at": "Γ", "distance_to_the_next_valence_band_eV": 0.0}, "structure": {"cell": {"a": 5.162, "c": 7.357}, "sites": [["Lu", "4b", 0, 0.5, 0.25], ["Al", "4c", 0, 0, 0], ["O", "4a", 0, 0, 0.25], ["O", "8h", 0.1855, 0.6855, 0]], "relaxed_in": "r²SCAN", "starting_structure": "a guess, made by putting other elements into another crystal's structure, and relaxing or resizing it with learned potentials"}, "ground_state": {"method": "r²SCAN", "program": "dft", "energy_above_hull_meV_per_atom": 100, "magnetic_order": "none"}, "notes_on_the_results": {"notes": ["Two bands meet at the valence top, to within 5 meV.", "The remaining notes are on the crystal's structure and ground state.", "Another structure of this formula, one from the Materials Project in space group Pnma, lies 92 meV per atom below the crystal."]}, "run_times": {"this_property": ["r²SCAN single point with band energies, 3 runs (10 atoms, 5×5×5 k-mesh): from 6 s (bands at 1 k-point) to 7 s (bands at 28 k-points) on 4 vCPUs (AMD EPYC), summing to 20 s.", "r²SCAN single point with band energies, 4 runs (10 atoms, 5×5×5 k-mesh): from 5 s (bands at 271 k-points) to 11 s (bands at 320 k-points) on 16 vCPUs (AMD EPYC), summing to 31 s.", "BoltzTraP2, band interpolation and Boltzmann transport (10 atoms, 6 bands, 585 irreducible k-points): 25 s on 4 vCPUs (AMD EPYC).", "Together these used 11 vCPU-minutes."]}}